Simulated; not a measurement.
{"fragment": "CCHCC", "formula": "C4H", "face": "θ-CuAl₂(101)", "about": "Part of a network of reactions for the thermal atomic layer deposition of CuAl2 on itself. The slab was cut from the crystal at rev-vdW-DF2's lattice (a = 6.044, c = 4.870 Å), and is 6.3 Å thick, with its lowest 42% of atoms held and Al and Cu outermost. In rev-vdW-DF2 its surface energy is 20% above that of the lowest face that was tried, (001), at chemical potentials midway between those of the film's equilibria with its two neighbouring solids. In rev-vdW-DF2's tests of this slab with Cl, CO and an adatom, a finer k-mesh than the energies' moved an energy of adsorption by up to 0.03 eV (2.5%), a wider cell (where the site was the same) by 0.01 eV (1.1%), and more held layers by 0.11 eV (10.4%), where the percentages are of those energies' mean size. By rev-vdW-DF2's static energies this ending would take up more Al even at the film's Al-poor limit, so a lone fragment here binds to a face that would probably be partly covered. The film is taken to be this form of the crystal, though it may grow in another, or be amorphous.", "method": "Plane-wave PAW DFT. rev-vdW-DF2 made the structures and vibrations, from starts that learned potentials proposed, and r²SCAN+rVV10, optB88-vdW and RPBE are single points on those structures. optB88-vdW is close kin to rev-vdW-DF2, so their agreement shows little, and RPBE has no dispersion, so it binds large fragments too weakly. A star marks what is adsorbed. Each fragment is alone in its cell on a clean face, where a film that grows is crowded and rough. Energies are electronic, with no zero-point energy unless they say so. The slab is Al48Cu24, with its lowest 30 atoms held, in a cell of 1.41 nm² by 22.5 Å, with a dipole correction. Its k-mesh is 2×2 shifted for structures and 3×3 shifted for energies, which are extrapolated from a Gaussian smearing of 0.2 eV. Each energy had a search for lower electronic states. rev-vdW-DF2's also tested for a magnet, and the other methods have spin only where it found one. Free molecules and solids were relaxed in rev-vdW-DF2 too, in cells and meshes of their own, and each method has one cutoff for them and the slab. Atoms count as bonded within 1.22 times the sum of their covalent radii plus 0.1 Å, and hollows of different stacking aren't told apart. Wavenumbers are with the slab held still, so by the reduced mass the stretch of a bond to one of its atoms is too low, by up to about half where that atom is much the lighter.", "search": "The learned potential PET-MAD relaxed 112 starts, which were made by docking it at random sites. It then tried 64 changes to the lowest. Another learned potential relaxed 144 more starts. DFT relaxed 5 of the proposed structures.", "known_errors": ["Against 9 binding energies of H, O and small molecules on Ru, Rh and Ir, derived from measurements, the mean absolute error was 0.33 eV (29% of the mean size) in rev-vdW-DF2, 0.49 (43%) in r²SCAN+rVV10, 0.33 (29%) in optB88-vdW and 0.29 (25%) in RPBE. In rev-vdW-DF2, all of them were too strong. RPBE's error is mostly that of NH₃ and two alkanes, which it binds too weakly or not at all. In rev-vdW-DF2, 7 differences between them of over 0.2 eV (0.61 on average) were 25% off, and 100% had the right sign. So rev-vdW-DF2 missed our pass mark (0.2 eV and 25%, with differences under 50% off and 85% right in sign). Trends between faces are barely tested. No measured case had a halogen, a precursor or a large ligand, or was on Mo or a compound.", "A random 75 early fragments were searched again, about three times as hard and from another seed. In rev-vdW-DF2 that found a state over 0.1 eV lower (3% of a mean formation energy) in 6 of them, by at most 0.8 eV. The larger ones among them had had about 50 to 65 starts on PET-MAD, where later ones have 112."], "first_starts_that_became_something_else_on_PET-MAD": {"cyclo[C(C)CCH]*": 5, "CHCCC*": 1}, "formation_energy_eV": {"reaction": "4 CH4(g) → CCHCC* + 7.5 H2(g)", "rev-vdW-DF2": 7.14, "r²SCAN+rVV10": 7.86, "optB88-vdW": 6.99, "RPBE": 8.45, "range": "1.46 eV, 19% of their mean size (0.87 eV without RPBE)", "signs": "agree"}, "in_rev-vdW-DF2": {"bonded": "C to 3 Al; C to 1 Al; C to 1 Cu; C to 2 Al and 1 Cu", "bonds_to_the_slab_Å": {"C1–Al(s)": [2.04, 2.07, 2.08], "C2–Al(s)": [2.02], "C3–Cu(s)": [2.08], "C5–Al(s)": [1.98, 1.98], "C5–Cu(s)": [2.03]}, "own_bonds_Å": {"C1–C2": 1.42, "C2–C3": 1.44, "C3–H4": 1.1, "C3–C5": 1.43}, "bader_charge_e": -3.95, "bader_charges_e": {"C1": -1.76, "C2": -0.65, "C3": -0.07, "H4": 0.03, "C5": -1.49}, "work_function_eV": {"clean": 4.6, "with_it": 4.51}, "d_band_centre_of_the_bonded_atoms_when_clean_eV": -3.3, "largest_move_of_a_slab_atom_Å": 0.65, "poses_and_their_eV_above_it_on_the_structures_mesh": [["C to 2 Al and 1 Cu; C to 1 Al; C to 4 Al", -0.01], ["C to 3 Al; C to 1 Al; C to 1 Cu; C to 2 Al and 1 Cu", 0.0], ["C to 3 Al; C to 1 Al; C to 1 Cu; C to 2 Al and 1 Cu", 0.05], ["C to 1 Al and 1 Cu; C to 2 Al and 1 Cu", 0.22], ["C to 2 Al and 1 Cu; C to 1 Al and 1 Cu; C to 1 Al; C to 3 Al", 0.27]], "structure_Å": "C1 0.00 0.00 0.08; C2 1.12 0.38 0.87; C3 2.18 -0.44 1.38; H4 2.85 0.03 2.11; C5 2.51 -1.71 0.81; Al(s) 0.68 -0.23 -1.87; Al(s) -1.42 1.42 -0.41; Al(s) -1.21 -1.64 0.00; Al(s) 1.43 2.22 0.09; Cu(s) 3.09 -0.26 -0.49; Al(s) 1.59 -2.86 -0.51; Al(s) 4.25 -2.53 0.31"}, "run_times": ["a search for a fragment's poses with the learned potential PET-MAD (77 atoms): 483 s on 16 vCPUs (AMD EPYC).", "relaxations with a learned potential, and not DFT (77 atoms): 8 s on one shared H100.", "rev-vdW-DF2 relaxation of a slab, 6 runs (72 to 77 atoms): 53 to 159 s each on 16 vCPUs (AMD EPYC, Intel Xeon).", "rev-vdW-DF2 single point on a slab, with a search for lower electronic states, 4 runs (72 to 77 atoms): 18 to 609 s each on 16 vCPUs (AMD EPYC, Intel Xeon).", "r²SCAN+rVV10 single point on a slab, with a search for lower electronic states, 2 runs (72 to 77 atoms): 152 to 198 s each on 16 vCPUs (Intel Xeon).", "optB88-vdW single point on a slab, with a search for lower electronic states, 2 runs (72 to 77 atoms): 28 to 93 s each on 16 vCPUs (AMD EPYC).", "RPBE single point on a slab, with a search for lower electronic states, 2 runs (72 to 77 atoms): 21 to 49 s each on 16 vCPUs (AMD EPYC).", "rev-vdW-DF2 force constants of an adsorbate by finite differences in the DFT code (77 atoms): 303 s on 16 vCPUs (AMD EPYC)."]}